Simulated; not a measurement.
{"formula": "BaAg2SnTe3Se", "space_group": "P1", "property": "electronic permittivity and Born charges", "method": {"name": "HSE06 perturbation theory, with the ions held, on the structure from r²SCAN+rVV10", "program": "dft", "known_error": "In our tests of HSE06 on 19 crystals without moments, the electronic permittivity was typically 2% from the measured one, and at worst 35% too low."}, "notes": ["The structure's stability wasn't tested in HSE06.", "The values leave out spin–orbit coupling.", "The remaining notes are on the crystal's structure and ground state.", "r²SCAN+rVV10 puts Cu's and Ag's filled d levels too high, so such a compound's gap is typically 0.6 to 1.1 eV too narrow, and can close."], "caution": "Some of these results are doubtful; see the notes after them.", "values": {"electronic_permittivity": null, "refractive_index": null, "principal_refractive_indices": null, "birefringence": null, "reflectance_below_the_gap": null, "electronic_polarisability_Å3_per_formula_unit": null, "electronic_permittivity_tensor": null, "born_charges_e": null}, "structure": {"cell": {"a": 6.913, "b": 6.9, "c": 6.987, "alpha": 109.08, "beta": 115.9, "gamma": 102.51}, "sites": [["Ag", "1a", 0, 0, 0], ["Ag", "1a", 0.3768, 0.4158, 0.1493], ["Ba", "1a", 0.1834, 0.7509, 0.5073], ["Sn", "1a", 0.7131, 0.2148, 0.5096], ["Te", "1a", 0.1007, 0.5967, 0.916], ["Te", "1a", 0.3176, 0.267, 0.4892], ["Te", "1a", 0.6687, 0.2114, 0.0964], ["Se", "1a", 0.7298, 0.8581, 0.5378]], "relaxed_in": "r²SCAN+rVV10", "starting_structure": "a calculated one from the Open Quantum Materials Database"}, "ground_state": {"method": "r²SCAN+rVV10", "program": "dft", "energy_above_hull_meV_per_atom": 40, "magnetic_order": "none"}, "notes_on_the_results": {"notes": ["The numbers that follow are only as calculated, and are too unsure to count as results. The response to a field didn't converge with the k-points of our usual mesh, and no finer one was run. The DFT code puts the error of ε∞ at 0.78.", "Electronic permittivity ε∞, with the ions held: principal values of 7.26, 7.88 and 9.08, with a mean of 8.07. Well below the gap and above the vibrations, the mean gives a refractive index of 2.842, and the birefringence is 0.318.", "Born charges in e, as means over directions, with their range over an element's sites: Ag +1.09 to +1.13, Ba +2.85, Sn +2.86, Te −1.94 to −1.86, Se −2.22.", "Where the gap without exact exchange is narrow or closed, as it is here, HSE06's electronic permittivity can be far off.", "The remaining notes are on the crystal's structure and ground state.", "The crystal's relaxation moved far from the starting structure."]}, "run_times": {"this_property": ["HSE06 single point (8 atoms, 36 k-points): 23 s on 16 vCPUs (AMD EPYC).", "HSE06 DFPT permittivity and Born charges with their ground state (8 atoms, 36 k-points, 96-point k-mesh for the field's response in a reduced basis, 2×2×2 k-mesh for the exact exchange in that response): 28 min on 32 vCPUs (Intel Xeon).", "Together these used 15 vCPU-hours."]}}